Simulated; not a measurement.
{"formula": "Ti3PN2", "space_group": "P6_3/mmc", "property": "optical response and colour of a metal", "method": {"name": "r²SCAN", "program": "dft", "known_error": "In our tests on 21 metals, its reflectance near 633 nm missed the measured one by 4 percentage points in the median, but by 19 to 28 in copper, TiN and AuAl₂, and in an earlier test by 38 in VN."}, "notes": ["The spectrum is that of independent particles, without local fields or spin–orbit coupling. The free electrons' damping isn't calculated, but taken as 0.1 eV. The transitions between bands are smeared by 0.1 eV, and their lifetimes, which would smooth peaks and dips, are left out.", "A reflectance is a flat surface's at normal incidence, and the colour is that of its mirror reflection in daylight. They and ε are means over polarisations. The film is free-standing and has that mean ε, and the sunlight is AM1.5G. The sphere is far smaller than the wavelength, and a value for a range is a mean over photon energy.", "The lowest plasmon is taken as the first energy at which ε₁ rises through zero with an ε₂ under 2, or under 5 if that zero is sharp. The strongest peak of energy loss can lie far higher. Over 8 eV ε₁ often grazes zero, so the plasmon can be many eV wide, and another zero could have counted. Its energy hasn't been tested against measurement."], "structure": {"cell": {"a": 3.093, "c": 16.228}, "sites": [["Ti", "2a", 0, 0, 0], ["Ti", "4f", "1/3", "2/3", 0.1434], ["P", "2b", 0, 0, 0.25], ["N", "4f", "1/3", "2/3", 0.5743]], "relaxed_in": "r²SCAN", "starting_structure": "a calculated one from the Open Quantum Materials Database"}, "values": {"unscreened_plasma_energy_of_free_electrons_eV": 4.44, "least_unscreened_plasma_energy_over_polarisations_eV": 4.2, "polarisation_of_plasmon_and_onset": "along c", "lowest_plasmon_eV": 17.18, "interband_onset_eV": null, "reflectance_percent": {"450 nm": 56, "550 nm": 67, "633 nm": 74, "650 nm": 74}, "permittivity_at_633_nm": {"ε1": -17, "ε2": 16}, "interband_ε2": {"0.5 eV": 69, "0.75 eV": 50, "1 eV": 50, "1.25 eV": 62, "1.5 eV": 39, "2 eV": 15, "3 eV": 6.6, "5 eV": 7.4}, "plasmonic_quality_−ε1/ε2_at_633_nm": 1.0, "colour_CIELAB": {"L*": 86, "a*": 2, "b*": 10, "C*": 10}, "sunlight_absorbed_by_an_opaque_piece_percent": 32, "daylight_through_a_10_nm_film_percent": 31, "width_of_hyperbolic_range_eV": 0.0, "absorption_of_a_small_sphere_in_water_um2_per_um3": {"400 to 700 nm": 24, "700 to 1350 nm": 2.8}, "mean_interband_ε2_from_800_to_2500_nm": 53}, "ground_state": {"method": "r²SCAN", "program": "dft", "energy_above_hull_meV_per_atom": 88, "magnetic_order": "none"}, "notes_on_the_results": {"notes": ["The free electrons' plasma energy is 4.44 eV (4.2 across c and 4.9 along c). The plasmon is given for light polarised along c, where the crystal conducts best. That polarisation's ε₁ first rises through zero at 0.98 eV, but with an ε₂ of 46 that is too damped to count as a plasmon. The lowest zero that is sharp, or has little loss, is the plasmon at 17.18 eV.", "Up to 8 eV, the mean ε₂ of the transitions between bands has a local peak of 64 at 1.2 eV. For light polarised along c, the ε₂ of the transitions between bands is already over 1 at 0.3 eV, the lowest energy that is looked at, so no onset is given. A clear window, in which it stays under 1 just above the plasmon, is looked for only where the plasmon lies under 5 eV.", "At 633 nm, depending on the polarisation, it reflects 73% across c and 76% along c, a contrast of 3 points.", "Between 0.5 and 5 eV, a small sphere of it in water absorbs with its most prominent peak at 3.20 eV, where its cross-section for each volume is 53 μm² per μm³ and ε is −2.7 + 5.9i for the polarisation that absorbs most. The sphere's plasmon needs ε₁ near −3.5 and a small ε₂.", "From 0.72 eV to 0.97 eV, ε₁ is negative for one polarisation and positive for another, and that is the widest of several such stretches. But to count as hyperbolic it has to be larger in size than ε₂ in both, and no such range is 0.05 eV wide. Within that stretch it comes nearest at 0.80 eV, where ε is 3.7 + 58i across c and −15 + 47i along c."]}, "run_times": {"this_property": ["r²SCAN single point with independent-particle optics (12 atoms, 588 k-points, 127 bands, k·p interpolation between the k-points): 1.7 min on 4 vCPUs (Intel Xeon)."]}}